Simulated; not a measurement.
{"formula": "Cs2CoBr4Cl2", "space_group": "Immm", "property": "Bader charges", "method": {"name": "r²SCAN+U+rVV10 (U = 2.3 eV on Co), with Bader's analysis of the density", "program": "our DFT code", "known_error": "In our tests on over 100 crystals, our DFT code's and VASP's mean charges of an element differed by 0.01 e in the median, and by about 0.3 e at most, in perchlorates, where our DFT code's match a calculation with all the electrons."}, "notes": ["A Bader charge is not an oxidation state: in a salt it's usually smaller, and in an alloy it also counts how the atoms share the space.", "Our own script averages the atoms' charges, and gives any maximum of the density on a bond between two like atoms of a non-metal or metalloid to those atoms.", "Electrons between the atoms, as in an electride, count as an atom's unless the density has a maximum there.", "The remaining notes are on the crystal's structure and ground state.", "r²SCAN+U+rVV10 can choose the wrong magnetic order, or give one to a crystal that really has none.", "With a U, an order of the d orbitals can distort a crystal far more than it really does."], "caution": "The crystal's structure or ground state is in some doubt; see the notes after the results.", "values": {"mean_charges_e": {"Cs": 0.85, "Co": 1.17, "Br": -0.43, "Cl": -0.58}, "mean_basin_volumes_Å3": {"Cs": 34.7, "Co": 9.8, "Br": 33.9, "Cl": 29.5}}, "structure": {"cell": {"a": 7.058, "b": 7.092, "c": 10.935}, "sites": [["Cs", "4i", 0, 0, 0.2493], ["Co", "2b", 0, 0.5, 0.5], ["Br", "8n", 0.2512, 0.2507, 0], ["Cl", "4j", 0.5, 0, 0.2087]], "relaxed_in": "r²SCAN+U+rVV10 (U = 2.3 eV on Co)", "starting_structure": "a calculated one from the Alexandria database"}, "ground_state": {"method": "r²SCAN+U+rVV10", "program": "our DFT code", "energy_above_hull_meV_per_atom": 126, "magnetic_order": "ferromagnetic"}, "notes_on_the_results": {"notes": ["The remaining notes are on the crystal's structure and ground state.", "The crystal's structure is within 0.1 Å of space group I4/mmm.", "The crystal's relaxation began in space group I4/mmm with 9 atoms in the primitive cell, and didn't keep that symmetry.", "The crystal comes out as a metal with its U, which suits insulators: a U favours moments, and an order of charges or orbitals that would open a gap can be missed."]}, "run_times": {"this_property": ["Our DFT code, r²SCAN+U+rVV10 single point with Bader charges (9 atoms, 384 k-points, spin-polarised): 94 s on 16 vCPUs (Intel Xeon)."]}}